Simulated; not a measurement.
{"formula": "RhAuZn4", "space_group": "Immm", "property": "relaxed structure and formation energy", "method": {"name": "r²SCAN", "program": "dft", "known_error": "On alloys and other crystals with few anions or none in our tests, it missed measured formation enthalpies by 0.05 eV per atom and volumes by 1.5% on average. Its competing phases and elements may have used any of our builds. Put on one zero, their energies agreed within 0.13 meV per atom in nine of ten, but about one magnetic run in fifty ended in another state."}, "notes": ["A learned potential took the relaxation's first steps, and DFT finished it. No distortion of lower symmetry was looked for, except any that an order of spins or orbitals brings, so the crystal may be unstable against one.", "The values with spin–orbit coupling rest on a further run, with no atom moved. All the others leave it out.", "The hull is built from a list of measured and predicted phases of these elements, in the same method. Most of those were relaxed by a learned potential and then loosely by DFT, which in a few left the potential's cell as it was.", "In our tests the cohesive energies of 22 transition metals missed by 0.4 eV per atom on average, and a compound carries its elements' errors in proportion.", "The states at the Fermi level are averaged over about 0.1 eV.", "The formation energy is relative to fcc Rh, fcc Au and hcp Zn.", "Our list of phases has no other structure of this formula, so none was compared."], "values": {"formation_energy_eV_per_atom": -0.261, "energy_above_hull_meV_per_atom": 73, "cohesive_energy_eV_per_atom": 2.72, "band_gap_eV": 0.0, "states_at_fermi_level_per_eV_per_atom": 0.23, "unenhanced_sommerfeld_coefficient_mJ_per_K2_per_mol_of_atoms": 0.55, "density_g_per_cm3": 10.96, "volume_Å3_per_atom": 14.18, "magnetic_order": "none", "formation_energy_with_spin_orbit_eV_per_atom": -0.267, "band_gap_with_spin_orbit_eV": 0.0, "states_at_fermi_level_with_spin_orbit_per_eV_per_atom": 0.24, "dimensions_of_bonding": 3, "is_polar": false, "nearest_neighbours_Å": {"Zn–Zn": 2.44, "Rh–Au": 2.74}, "neighbours": {"Rh": "2 Au at 2.74 Å and 12 Zn (8 at 2.77 and 4 at 2.86 Å)", "Au": "2 Rh at 2.74 Å and 12 Zn (8 at 2.81 and 4 at 2.82 Å)", "Zn": "5 Zn at 2.44 to 2.82 Å, 3 Rh (2 at 2.77 and 1 at 2.86 Å) and 3 Au (2 at 2.81 and 1 at 2.82 Å)"}, "lowest_mixture_of_other_formulas": [{"formula": "RhZn3", "space_group": "I4/mmm", "share_of_atoms": 0.667, "formation_energy_eV_per_atom": -0.386, "structure_is_from": "Alexandria"}, {"formula": "AuZn", "space_group": "P2_13", "share_of_atoms": 0.333, "formation_energy_eV_per_atom": -0.232, "structure_is_by_analogy": true}], "energy_above_that_mixture_meV_per_atom": 73}, "structure": {"cell": {"a": 4.183, "b": 5.477, "c": 7.427}, "sites": [["Rh", "2a", 0, 0, 0], ["Au", "2d", 0.5, 0, 0.5], ["Zn", "8l", 0, 0.2575, 0.3347]], "relaxed_in": "r²SCAN", "before_relaxation": {"source": "a calculated one from the Alexandria database", "space_group": "Immm", "cell": {"a": 4.239, "b": 5.541, "c": 7.546}, "sites": [["Rh", "2a", 0, 0, 0], ["Au", "2d", 0.5, 0, 0.5], ["Zn", "8l", 0, 0.2573, 0.3346]]}}, "notes_on_the_results": {"notes": ["The AuZn in the mixture lies 10 meV per atom below a measured form, which is in space group Pm-3m (COD 1510322).", "No lower state came from starting with parallel or opposed spins."]}, "run_times": {"relaxation_and_ground_state": ["The learned potential PET-MAD, first guess at the structure, which DFT may not use (6 atoms): 14 s on 4 vCPUs (AMD EPYC).", "r²SCAN single point, 9 runs: from 8 s (6 atoms, 128 k-points, spin-polarised) to 27 s (12 atoms, 250 k-points, spin-polarised, light settings) on 4 vCPUs (AMD EPYC), summing to 1.9 min.", "r²SCAN single point, 3 runs (12 atoms, spin-polarised, light settings): from 10 s (288 k-points) to 13 s (250 k-points) on 16 vCPUs (AMD EPYC), summing to 33 s.", "r²SCAN relaxation, 2 runs (6 atoms): 7 s (576 k-points, 6 steps) and 11 s (1,152 k-points, 4 steps) on 16 vCPUs (AMD EPYC).", "r²SCAN single point with band energies (6 atoms, 576 k-points, bands at 398 k-points): 9 s on 16 vCPUs (AMD EPYC).", "r²SCAN single point with density of states (6 atoms, 7×7×7 k-mesh, 14×14×14 k-mesh for the density of states): 15 s on 4 vCPUs (AMD EPYC).", "r²SCAN+SOC single point with density of states (6 atoms, 7×7×7 k-mesh, 14×14×14 k-mesh for the density of states): 21 s on 16 vCPUs (AMD EPYC).", "Together these used 31 vCPU-minutes."]}}